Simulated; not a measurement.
{"property": "how strain changes a hop's barrier", "host": "bixbyite Y2O3", "formula": "Y2O3", "defect": "Si on a site of Y paired with a vacancy of Y", "symbol": "Si_Y–v_Y", "method": "Plane-wave PAW DFT, in a supercell of 160 sites with one k-point away from Γ, Gaussian smearing of 0.01 eV and no symmetry, at 0 K and without vibrations, dispersion or spin–orbit coupling. The starts are the lowest form and the highest saddle of the lowest path for long-range travel that a search with elastic bands had found in r²SCAN, without strain and with an older build. That path keeps the vacancy within 5.2 Å of the guest. r²SCAN relaxed the atoms to 0.005 eV/Å without strain, and to 0.01 at each strain of the series. The saddle, to twice those forces, came from a minimum-mode search that tested its curvature and order once but not its ends, and was mostly followed by relaxations across that mode and our own Newton steps along it. HSE06 and PBEsol each moved the atoms again, without strain. Each method has its own lattice and elastic constants, and its cutoff's middle is 570 eV in r²SCAN, 510 eV in HSE06 and 510 eV in PBEsol. Each relaxed cell was searched for lower electronic states. A strained one starts from the unstrained structure and magnetic order, so another form may come lower under strain. Dipoles come from the stress less the perfect supercell's, averaged over the defect's own symmetry. Charged formation energies have Kumagai and Oba's correction, with r²SCAN's static permittivity and its slope in the strain. Their dipoles take the band edge's own slope, in place of the program's estimated offset. A barrier is a plain difference of energies.", "known_error": "This kind missed its check against measurements. The main methods missed five measured migration volumes, all small, by 93% of their mean size on average. Only one was in a host with a gap, germanium, where r²SCAN has the right sign but over twice the size. No saddle's anisotropy was checked. A migration volume can depend on the supercell's size, mostly in oxides and Ge. In r²SCAN a larger supercell changed 13 of 77 migration volumes by over 10% and 0.5 Å³, with a median of 19% among those. Ten of them were among the 32 in oxides, and two among the five in Ge.", "definitions": "Strain and stress are positive in tension. The conventional cell's a lies along x and its b in the plane of x and y, and tensors are listed as xx, yy, zz, yz, xz and xy. The elastic dipole is minus the formation energy's slope in the strain, with the atoms' chemical potentials fixed. The relaxation volume is that energy's slope in the pressure, where 1 Å³ is 6.24 meV/GPa. It's the crystal's change of volume at a fixed number of sites. An atom's listed neighbours are only its nearest, and may leave out bonds that are over about a tenth longer. So these volumes and the series leave out the new site that a vacancy's atom may take elsewhere, which its formation volume and enthalpy would include. A charged defect's values depend on where its electrons go, and have the Fermi level tied to the valence band's top unless they name the conduction band. Where a strain splits either edge, dipoles and slopes take its mean. The barrier is the saddle's energy over the lowest form's, which needn't lie beside it, and leaves out the defect's formation. The migration dipole is the saddle's less the mean over the lowest form's orientations, and a positive migration volume means that pressure raises the barrier. Under biaxial strain the crystal is a film on the named plane with a free face, and under uniaxial stress a bar along the named direction with free sides, both by linear elasticity. Slopes are for the printed orientation under each equivalent plane or direction. The series takes at each sign the one that lowers the energy most, as if the defect could turn, and does so for the form and the saddle separately, so it gives the easiest copy of this hop, which needn't be enough for long-range travel. The barrier's slopes hold only while a strain splits the lowest form's orientations by less than kT.", "notes": ["Another saddle on the path lay within 0.15 eV of this one, and could become the highest under strain.", "Another form lay within 0.15 eV of the lowest, and could fall below it under strain.", "This charge needn't be the stable one at a given Fermi level.", "The series has no value for the saddle at a biaxial strain of +2%, since its run didn't finish."], "host_crystal": {"space_group": "Ia-3", "a_b_c_Å": {"r²SCAN": [10.609, 10.609, 10.609], "HSE06": [10.587, 10.587, 10.587], "PBEsol": [10.544, 10.544, 10.544]}, "volume_per_atom_Å3": {"r²SCAN": 14.93, "HSE06": 14.83, "PBEsol": 14.65}, "bulk_modulus_GPa": {"r²SCAN": 149, "HSE06": 149, "PBEsol": 149}, "elastic_constants_in_r²SCAN_GPa": {"C11": 223, "C12": 112, "C44": 75}, "band_gap_eV": {"r²SCAN": 4.67, "HSE06": 5.69, "PBEsol": 4.12}, "gap_under_pressure_meV_per_GPa": {"r²SCAN": 27.2, "HSE06": 28.9, "PBEsol": 25.6}}, "lowest_form": {"charge": -2, "net_spin_μB": 0, "structure_in_r²SCAN": {"point_group_within_0.1_Å": "1", "in_words": "One Si has 4 O at 1.63 to 1.68 Å, and lies 0.60 Å from a site of Y, which in the perfect crystal has 6 neighbours at a mean 2.28 Å. A site of Y, which in the perfect crystal has 6 neighbours at a mean 2.28 Å, is empty, with 4 O at 2.47 to 2.66 Å and 2 O at 2.92 to 3.00 Å from its middle. The host's other largest moves are O by 0.97 Å, O by 0.85 Å, O by 0.63 Å and O by 0.62 Å.", "nearest_atoms_Å": ["Si 1.14 0.01 1.39", "O 0.39 1.34 0.81", "O 0.91 -1.23 0.30", "O 0.33 -0.77 2.64", "O 2.52 0.56 2.17", "O -2.73 -1.18 0.10", "O 0.54 1.21 -2.89", "O -2.41 -1.51 -3.10", "O -2.70 1.71 -2.67", "O 3.65 -1.60 -0.17"]}, "Bader_charges_and_volumes_in_r²SCAN": "Si +3.28 e and 3.1 Å³; the perfect host's O -1.47 e and 16.2 Å³; the perfect host's Y +2.21 e and 12.9 Å³", "elastic_dipole_eV": {"r²SCAN": [5.1, -3.9, 3.2, -1.4, -8.6, -9.9], "HSE06": [6.0, -2.9, 4.5, -1.4, -8.8, -9.7], "PBEsol": [4.9, -3.1, 3.3, -1.3, -8.0, -9.4]}, "relaxation_volume_Å3": {"r²SCAN": 1.6, "HSE06": 2.7, "PBEsol": 1.9}, "relaxation_volume_with_the_Fermi_level_at_the_conduction_band_Å3": {"r²SCAN": -7.1, "HSE06": -6.5, "PBEsol": -6.3}}, "saddle": {"charge": -2, "net_spin_μB": 0, "structure_in_r²SCAN": {"point_group_within_0.1_Å": "1", "in_words": "One Si has 5 O at 1.73 to 1.86 Å, and lies 0.38 Å from a site of Y, which in the perfect crystal has 6 neighbours at a mean 2.28 Å. One Y lies between the sites, with 3 O at 2.06 to 2.27 Å and 1 O at 2.44 Å. A site of Y, which in the perfect crystal has 6 neighbours at a mean 2.28 Å, is empty, with 1 O at 2.17 Å and 5 O at 2.42 to 2.72 Å from its middle. A site of Y, which in the perfect crystal has 6 neighbours at a mean 2.28 Å, is empty, with 2 O at 2.23 to 2.25 Å and 4 O at 2.47 to 2.67 Å from its middle. The host's other largest moves are O by 0.77 Å, O by 0.58 Å, O by 0.52 Å and O by 0.39 Å.", "nearest_atoms_Å": ["Si 0.92 -0.90 -2.20", "Y -0.47 -0.08 0.33", "O -0.24 0.28 -2.72", "O 1.67 -0.06 -0.84", "O 2.22 -0.34 -3.24", "O 0.33 -2.17 -3.30", "O -0.02 -1.85 -0.91", "O 0.29 0.52 2.14", "O -0.26 -2.44 2.23", "O -2.55 0.12 -0.56", "O -0.40 2.79 -0.96", "O -2.83 0.64 2.42", "O 2.74 3.27 -0.64", "O -3.43 -2.52 2.09", "O 2.64 3.01 2.65", "O -0.64 3.45 2.25"]}, "Bader_charges_and_volumes_in_r²SCAN": "Si +3.26 e and 3.2 Å³; Y +2.20 e and 14.9 Å³", "elastic_dipole_eV": {"r²SCAN": [-9.1, -7.5, 1.5, 2.9, 4.4, -9.2], "HSE06": [-7.6, -5.6, 3.1, 2.8, 4.1, -9.6], "PBEsol": [-8.8, -6.9, 1.2, 3.0, 4.2, -8.7]}, "relaxation_volume_Å3": {"r²SCAN": -5.4, "HSE06": -3.6, "PBEsol": -5.2}, "relaxation_volume_with_the_Fermi_level_at_the_conduction_band_Å3": {"r²SCAN": -14.1, "HSE06": -12.9, "PBEsol": -13.4}}, "hop": {"largest_moves_between_its_ends": "Y by (1.2, 1.3, -1.0) Å", "barrier_eV": {"r²SCAN": 2.8, "HSE06": 2.84, "PBEsol": 2.5}, "migration_dipole_eV": {"r²SCAN": [-10.5, -8.9, 0.0, 2.9, 4.4, -9.2], "HSE06": [-10.1, -8.1, 0.6, 2.8, 4.1, -9.6], "PBEsol": [-10.5, -8.6, -0.5, 3.0, 4.2, -8.7]}, "migration_volume_Å3": {"r²SCAN": -7.0, "HSE06": -6.3, "PBEsol": -7.1}, "slopes_of_the_barrier": {"meV_per_%_of_biaxial_strain": {"(0 0 1)": {"r²SCAN": 195, "HSE06": 188, "PBEsol": 185}, "(0 1 0)": {"r²SCAN": 15, "HSE06": 16, "PBEsol": 22}, "(1 0 0)": {"r²SCAN": -17, "HSE06": -24, "PBEsol": -16}}, "meV_per_%_of_strain_under_uniaxial_stress": {"[1 1 0]": {"r²SCAN": 189, "HSE06": 190, "PBEsol": 179}, "[1 -1 0]": {"r²SCAN": -32, "HSE06": -40, "PBEsol": -30}, "[1 0 -1]": {"r²SCAN": 59, "HSE06": 56, "PBEsol": 59}, "[1 0 1]": {"r²SCAN": -47, "HSE06": -43, "PBEsol": -41}, "[0 1 -1]": {"r²SCAN": 28, "HSE06": 24, "PBEsol": 29}, "[0 1 1]": {"r²SCAN": -41, "HSE06": -43, "PBEsol": -42}}}, "classical_rates_with_an_assumed_prefactor_of_1e13_per_s": {"at_400_°C": {"log10_of_hops_per_s": {"r²SCAN": -7.9, "HSE06": -8.2, "PBEsol": -5.7}, "factor_at_1_GPa_of_pressure": {"r²SCAN": 2.1, "HSE06": 2.0, "PBEsol": 2.1}, "range_of_the_methods_in_decades": 2.5}}}, "agreement_of_the_methods": "Each of the defect's volumes and slopes has 3 methods. Of the 14 that aren't close to zero, they agree on every sign, and their range is a median 12% of the largest size.", "series_in_r²SCAN": {"hydrostatic_pressure": {"volume_change_%": [-1.5, 0.0, 1.5], "pressure_GPa": [2.31, 0.0, -2.16], "lowest_form": {"mean_distance_from_Si_to_its_4_nearest_O_Å": [1.662, 1.665, 1.667], "mean_distance_from_an_empty_site_of_Y_to_its_neighbours_Å": [2.671, 2.702, 2.733]}, "saddle": {"mean_distance_from_Si_to_its_5_nearest_O_Å": [1.775, 1.779, 1.783], "mean_distance_from_an_empty_site_of_Y_to_its_neighbours_less_any_that_has_left_its_site_Å": [2.47, 2.495, 2.521]}, "barrier_eV": [2.689, 2.797, 2.885]}, "biaxial_strain_on_(0 0 1)_unless_another_is_named": {"strain_%": [-2.0, -1.0, 0.0, 1.0, 2.0], "stress_GPa": [-4.7, -2.29, 0.0, 2.16, 4.2], "volume_change_per_unit_strain": 0.99, "lowest_form": {"plane": ["(1 0 0)", "(1 0 0)", null, "(0 1 0)", "(0 1 0)"], "mean_distance_from_Si_to_its_4_nearest_O_Å": [1.658, 1.662, 1.665, 1.665, 1.665], "mean_distance_from_an_empty_site_of_Y_to_its_neighbours_Å": [2.665, 2.682, 2.702, 2.73, 2.757]}, "saddle": {"plane": ["(0 0 1)", "(0 0 1)", null, "(1 0 0)", null], "mean_distance_from_Si_to_its_5_nearest_O_Å": [1.773, 1.776, 1.779, 1.784, null], "mean_distance_from_an_empty_site_of_Y_to_its_neighbours_less_any_that_has_left_its_site_Å": [2.46, 2.478, 2.495, 2.516, null]}, "barrier_eV": [2.557, 2.675, 2.797, 2.878, null]}, "uniaxial_stress_along_[1 1 0]_unless_another_is_named": {"strain_%": [-1.0, 0.0, 1.0], "stress_GPa": [-1.81, 0.0, 1.76], "volume_change_per_unit_strain": 0.4, "lowest_form": {"direction": ["[1 1 0]", null, "[1 0 -1]"], "mean_distance_from_Si_to_its_4_nearest_O_Å": [1.663, 1.665, 1.664], "mean_distance_from_an_empty_site_of_Y_to_its_neighbours_Å": [2.697, 2.702, 2.713]}, "saddle": {"direction": ["[1 1 0]", null, "[1 0 1]"], "mean_distance_from_Si_to_its_5_nearest_O_Å": [1.777, 1.779, 1.779], "mean_distance_from_an_empty_site_of_Y_to_its_neighbours_less_any_that_has_left_its_site_Å": [2.487, 2.495, 2.496]}, "barrier_eV": [2.742, 2.797, 2.893]}}, "run_times": ["r²SCAN relaxation and search for lower states of the perfect supercell, in the DFT code (160 atoms): 117 s on 16 vCPUs (AMD EPYC).", "r²SCAN relaxation and search for lower states, in the DFT code (159 atoms): 240 s on 16 vCPUs (Intel Xeon).", "r²SCAN relaxations and searches for lower states under strain of the perfect supercell, in the DFT code, 7 runs (160 atoms): 205 to 550 s each on 16 vCPUs (AMD EPYC).", "r²SCAN relaxations and searches for lower states under strain, in the DFT code (159 atoms): 1,600 s on 16 vCPUs (AMD EPYC).", "r²SCAN saddle search and search for lower states, in the DFT code (159 atoms): 1,166 s on 16 vCPUs (Intel Xeon).", "r²SCAN saddle searches and searches for lower states under strain, in the DFT code (159 atoms): 3,626 s on 16 vCPUs (AMD EPYC 9755).", "HSE06 relaxation and search for lower states of the perfect supercell, in the DFT code (160 atoms): 39 s on one H200.", "HSE06 relaxation and search for lower states, in the DFT code (159 atoms): 2,789 s on 16 vCPUs (AMD EPYC 9755).", "HSE06 saddle search and search for lower states, in the DFT code (159 atoms): 1,697 s on 16 vCPUs (AMD EPYC).", "PBEsol relaxation and search for lower states of the perfect supercell, in the DFT code (160 atoms): 136 s on 8 vCPUs (AMD EPYC).", "PBEsol relaxation and search for lower states, in the DFT code (159 atoms): 133 s on 8 vCPUs (AMD EPYC).", "PBEsol saddle search and search for lower states, in the DFT code (159 atoms): 439 s on 8 vCPUs (Intel Xeon)."]}